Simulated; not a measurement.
{"formula": "Nb2PtZn3", "space_group": "P6_3/mmc", "property": "electric field gradients and quadrupole couplings", "method": {"name": "r²SCAN", "program": "dft", "known_error": "These runs use's own PAW data, which differ from the ground state's."}, "notes": ["The gradients are for atoms at rest. Vzz is the tensor's principal value of largest size. A coupling is the size of eQVzz/h, for the isotope's tabulated quadrupole moment Q (Stone, IAEA, INDC(NDS)-0833, 2021).", "Spin–orbit coupling is left out, which can move the gradients at and beside Pt. In our tests it moved some heavy elements' by next to nothing, and Bi's in Bi₂Se₃ by over half.", "We haven't compared a gradient at Pt with measurement, so the known error doesn't cover it."], "caution": "Some of these results are doubtful; see the notes after them.", "values": {"sites": {"Nb": {"Vzz_1e21_V_per_m2": 4.43, "asymmetry": 0.0, "isotope": "93Nb", "quadrupole_coupling_size_MHz": 34.2, "highest_NQR_line_MHz": 5.71}, "Pt": {"Vzz_1e21_V_per_m2": 8.82, "asymmetry": 0.0, "Vzz_axis": "along c"}, "Zn": {"Vzz_1e21_V_per_m2": 3.03, "asymmetry": 0.66, "isotope": "67Zn", "quadrupole_coupling_size_MHz": 8.95, "highest_NQR_line_MHz": 2.5}}}, "structure": {"cell": {"a": 5.03, "c": 8.246}, "sites": [["Nb", "4f", "1/3", "2/3", 0.0662], ["Pt", "2a", 0, 0, 0], ["Zn", "6h", 0.8279, 0.6558, 0.25]], "relaxed_in": "r²SCAN", "starting_structure": "a calculated one from the Alexandria database"}, "ground_state": {"method": "r²SCAN", "program": "dft", "energy_above_hull_meV_per_atom": 41, "magnetic_order": "none"}, "notes_on_the_results": {"notes": ["By Löwdin's projections in the DFT code, Pt's d orbitals hold 9.06 electrons, and dxy + dx²−y² − (dxz + dyz)/2 − dz² is −0.16, with z along the axis of Vzz. These counts move charge from anions to cations, so they compare only between sites with like neighbours, and to about 0.03 electron. A positive imbalance makes Vzz more positive, but uneven p orbitals, which aren't counted, often outweigh it.", "The gradient at Pt is what is left of large parts that cancel.", "At Nb and Zn, a coarser mesh of k-points may change the gradient by up to a quarter, or by 0.04 × 10²¹ V/m² where it is small."]}, "run_times": {"this_property": ["r²SCAN single point with electric field gradients (12 atoms, 1,352 k-points): 68 s on 4 vCPUs (Intel Xeon).", "r²SCAN single point with electric field gradients on a coarser k-mesh as a check (12 atoms, 600 k-points): 35 s on 4 vCPUs (Intel Xeon).", "r²SCAN single point (12 atoms, 600 k-points): 26 s on 4 vCPUs (AMD EPYC).", "Together these used 8.6 vCPU-minutes."]}}